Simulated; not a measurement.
{"formula": "Rb2NaCu2Br6", "space_group": "C2/m", "property": "magnetic ordering temperature, exchange couplings and magnons", "method": {"name": "r²SCAN linear response, with a classical Monte Carlo", "program": "The DFT code and UppASD 6.0.2"}, "notes": ["These values belong to the calculated collinear order, which may well not be the real one, and another order would have others.", "The spins are turned slightly, with all the electrons free to relax, and the energy is mapped on E = −Σ J e·e over pairs of unit vectors, so a positive J favours parallel spins.", "The response leaves out the U with which the crystal was relaxed.", "The Curie–Weiss temperature is much rougher than an ordering temperature, and can have the wrong sign where couplings compete.", "A coupling's neighbours are the number of such pairs that an atom of its first site has, on average.", "The remaining notes are on the crystal's structure and ground state.", "r²SCAN+U+rVV10 can choose the wrong magnetic order, or give one to a crystal that really has none."], "caution": "Some of these results are doubtful; see the notes after them.", "structure": {"cell": {"a": 13.451, "b": 7.286, "c": 8.093, "beta": 119.77}, "sites": [["Rb", "4i", 0.2271, 0, 0.7209], ["Na", "2a", 0, 0, 0], ["Cu", "4i", 0.4449, 0, 0.2946], ["Br", "4i", 0.2475, 0, 0.1595], ["Br", "8j", 0.0548, 0.246, 0.3136]], "relaxed_in": "r²SCAN+U+rVV10 (U = 3 eV on Cu)", "starting_structure": "a calculated one from the Alexandria database"}, "values": {"curie_temperature_K": null, "mean_field_temperature_K": 72, "curie_weiss_temperature_K": 72, "model_keeps_the_order": true, "magnon_bandwidth_meV": 164, "mean_spins_with_what_they_induce_μB": {"Cu": 0.5}, "chief_couplings": [{"pair": "Cu–Cu", "distance_Å": 2.89, "neighbours": 1, "J_meV": 1.1}, {"pair": "Cu–Cu", "distance_Å": 5.65, "neighbours": 1, "J_meV": 0.04}, {"pair": "Cu–Cu", "distance_Å": 7.29, "neighbours": 2, "J_meV": 9.7}, {"pair": "Cu–Cu", "distance_Å": 7.65, "neighbours": 4, "J_meV": 0.07}, {"pair": "Cu–Cu", "distance_Å": 7.84, "neighbours": 2, "J_meV": -0.21}, {"pair": "Cu–Cu", "distance_Å": 14.57, "neighbours": 2, "J_meV": -0.9}]}, "ground_state": {"method": "r²SCAN+U+rVV10", "program": "dft", "energy_above_hull_meV_per_atom": 58, "magnetic_order": "ferromagnetic", "kind_of_order_is_decided_in_this_method": false}, "notes_on_the_results": {"notes": ["No d or f shell in it has a moment of over 0.25 μB, so the model takes the atoms with the largest moments for its spins. Such moments needn't act as rigid spins, so its temperatures may be far off.", "An oxide or a halide without a gap is often a false metal, whose couplings can be far from the real crystal's.", "In this calculation it is a metal.", "All of one atom's couplings add up to: Cu +18.5 meV. The model fades them out between 12 and 24 Å, and each sum is of the faded ones, though the chief couplings are given whole.", "In the model this order is stable against every small turn, so no spiral, canting or other order lies lower.", "In a classical Monte Carlo (UppASD) it orders at 11 K, against 72 K in mean field. Its couplings of over a twentieth of the strongest join the spins only into chains. The Monte Carlo's figure then rests on what little holds the order together, and on the shape of the sample that was simulated, so it isn't given as a value. Whether and where the real crystal orders would also depend on quantum fluctuations and on the anisotropy, which is left out.", "The magnons are from linear spin-wave theory without anisotropy, and the stiffness D of ħω = Dq² is 37 meV Å², the geometric mean of three principal values that run from 3.4 to 1300. That is an exchange stiffness A of 0.04 pJ/m. But the long waves depend too much on distant couplings for that to be given as a value. The higher magnons would be broadened by the electrons' spin flips. The model holds these small moments at a fixed size, so its magnons may be far off.", "The response is on a k-mesh of 288 points, with a smearing of 0.1 eV.", "A metal's distant couplings converge slowly. In our test on 142 metals of up to 16 atoms, by the force theorem, a k-mesh 1.5 times as fine, with the couplings faded out by 36 Å, changed the mean-field temperature by a median 1%. It changed those stiffnesses and magnon speeds that we would give as values by a median 3%, and one in ten by over 14%, and it reversed the order's stability against small turns in 9 of the metals.", "The remaining notes are on the crystal's structure and ground state.", "The magnetic order is undecided, since the lowest states are too close to rank with confidence.", "The ground state's Fermi level lies about 0.4 eV below a gap of about 2.9 eV, with 1 hole between them for every 11 atoms.", "The crystal comes out as a metal with its U, which suits insulators: a U favours moments, and an order of charges or orbitals that would open a gap can be missed."]}, "run_times": {"this_property": ["r²SCAN single point (11 atoms, 48 k-points, spin-polarised, light settings): 52 s on 4 vCPUs (Intel Xeon).", "r²SCAN single point with exchange couplings (11 atoms, 288 k-points, spin-polarised): 2.4 min on 16 vCPUs (Intel Xeon).", "UppASD, classical Heisenberg Monte Carlo temperature scan with the model's ground state and spin waves (2 spins and 333 couplings per cell, supercells of some thousands of spins): 96 s on 2 vCPUs (AMD EPYC).", "Together these used 44 vCPU-minutes."]}}